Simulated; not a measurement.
{"film": "amorphous In–Ga oxide (In:Ga = 1:5)", "defect": "one added H", "method": "Plane-wave PAW DFT in VASP 6.6.1, with the potentials In_d, Ga_d_GW, Zn, O and H, at 450 eV, in a periodic amorphous cell of about 72 metal atoms, made self-consistent at the one k-point (¼, ¼, ¼). Each run begins with a rough one in PBEsol, which in a charged cell gives a BRMIX warning, as it starts from neutral atoms. Every run is a single point at a structure that r²SCAN relaxed in our DFT code, in a cell that a learned potential had quenched. A defect's structure is a minimum from a search about one site. It needn't be the lowest there, nor its charge the stable one. The cell has one defect for about 100 O, and a uniform background cancels any charge. Its O are matched to the perfect film's by the least movement, which also names any vacant site, and a distance from the defect is from the nearest of that site and its H. r²SCAN and LAK are meta-GGAs, and HSE06 is a screened hybrid. A shift is a core electron's binding energy, as XPS sees it, less its element's mean in the perfect cell. An initial-state shift has no hole, and is that of the depth of r²SCAN's 1s level, for the metals too. A shift with the hole comes from the cost in total energy of taking an electron from one atom's O 1s, In 3d, Ga 2p or Zn 2p shell and out of the cell, while the valence electrons relax, without spin, and the atoms and the other core electrons are held. That cost less the 1s level's depth is set against its mean over eight O, or two atoms of that metal, drawn at random from the perfect cell, and the difference is added to the initial-state shift. A defect's cell is aligned with the perfect one on the levels of the half of the atoms that lie furthest from the defect. The atoms described are any hydroxyl's O, the nearest metal to any H on metal and, where electrons are trapped, the nearby metal or pair of metals whose spheres gain most s electrons in r²SCAN. Beside an H, those must also match the metals that hold the electrons in our DFT code. If that leaves no O or no metal, the most changed one is added, which is that within 4 Å whose 1s level the defect moves most, up or down. In, Ga and Zn count as bonded to O within 2.65, 2.35 and 2.5 Å, and to H within 2.45, 2.2 and 2.25, and H to O within 1.3.", "film's_making": "The film is modelled by 8 cubic, periodic and stoichiometric cells of 180 atoms, with no surface and no hydrogen of their own. A learned potential cooled each from a melt, at 10 K/ps from 1,900 to 700 K, at no pressure. r²SCAN relaxed the cells to zero pressure, though a cube keeps a shear stress of about 1 GPa, and aged them: it put a vacancy (neutral, and +2) or a proton at each O, or a hydride beside each metal atom, relaxed, undid that and relaxed again, and kept any form that was over 0.04 eV lower with no O–O or metal–metal bond. A wider search can still find lower ones. A sputtered or ALD film isn't made so, and its structure may differ.", "known_errors": "An initial-state shift can have the wrong sign beside a defect: in our first 450 or so defects, r²SCAN's hole added 0.4 to 1.0 eV at a hydroxyl, and took 0.3 to 1.0 eV from a metal with trapped electrons, 0.2 ± 0.1 from a hydride's metal and 0.1 ± 0.2 from an O beside a vacancy. Beside a charged defect that was alone, with no free carriers, the shifts would be roughly 0.2 eV higher for each positive charge and lower for each negative one, which can be 100% of them, and that isn't added. The few drawn atoms leave the zero of the shifts with a hole unsure by about 0.04 eV, or 8% of a shift of 0.5 eV. In five defects' cells, a cutoff of 600 eV or four k-points moved r²SCAN's shifts by at most 0.01 eV, or 2% of their mean size. Between gases, such shifts were within about 5% of those of PySCF with all electrons, though each metal had only two or three gases. No larger cell was tried, and no second code has repeated a film.", "lab_check": "Against hydroxyls' measured O 1s shifts in eight crystalline hydroxides and oxyhydroxides, r²SCAN's were 14% (0.16 eV) off on average, mostly too small, which passes our bar of 25%. LAK's and HSE06's were 12% off. In amorphous InGaZnO₄, ZnGa₂O₄ and ZnAl₂O₄, seven separations of O 1s from a metal's line, less the same in that metal's own oxide, were 92% (0.23 eV) off in r²SCAN, which misses that bar, though the sources themselves scatter by 0.1 to 0.3 eV. The shifts of metal–metal bonds in GaSe and InSe had the right sign and were 33% too small, but are too few for a test. No shift at a vacancy or a hydride was checked.", "series": "XPS shifts: added H atoms in amorphous In–Ga oxide (In:Ga = 1:5)", "cell": {"name": "cell 5, site 147", "atoms_with_no_defect": "In12 Ga60 O108", "side_Å": 12.96, "film's_density_g/cm³": 5.5}, "charge": "−1", "hydrogen_is": "H on metal", "atoms_within_4_Å_of_the_defect_or_described_below,_by_their_numbers_in_this_cell,_xyz_in_Å": "H 180: 0.00 0.00 0.00; Ga 43: 0.59 -0.29 -1.42; In 10: -1.85 -0.92 0.29; O 97: 1.87 -0.74 1.55; O 177: -0.91 -0.93 2.20; O 93: -1.24 -1.60 -1.57; O 147: 2.09 0.98 -1.13; O 98: -2.32 1.16 -0.25; O 72: 0.04 2.71 0.12; O 85: 1.29 -1.96 -1.78; Ga 68: 0.62 -0.03 2.93; O 127: -0.06 0.37 -3.00; Ga 36: 2.99 0.38 0.44; Ga 62: 1.34 2.70 -1.23; O 129: -0.09 1.71 2.81; Ga 42: -1.91 2.86 0.51; O 130: 2.73 1.83 1.62; Ga 65: 0.61 3.14 1.86; Ga 48: 2.44 -2.49 1.64; Ga 30: -0.25 -3.12 -2.28; Ga 18: -1.65 -0.85 -3.40; O 79: -2.24 -3.07 1.19", "about_this_form": ["This form came from a search for H on metal, which usually isn't the lowest at this charge: in r²SCAN a hydroxyl beside a metal–metal bond is often lower."], "atoms": [{"line": "O 1s of atom 93", "is": "the most changed O within 4 Å", "neighbours_(and_how_many_O_each_metal_has)": "Ga at 1.95 Å (5 O), Ga at 2.01 Å (6 O), In at 2.07 Å (5 O), Ga at 2.26 Å (4 O)", "from_the_defect_Å": 2.57, "in_the_perfect_film": "Ga at 1.88 Å (4 O), Ga at 1.95 Å (5 O), In at 2.07 Å (6 O)", "moved_from_there_Å": 1.14, "initial-state_shift_in_r²SCAN_eV": -0.66, "of_which_the_change_from_the_perfect_film_eV": -0.73, "shift_with_the_hole_eV": {"r²SCAN": -0.88, "LAK": -0.92, "HSE06": -0.9}}, {"line": "Ga 2p of atom 43", "is": "the nearest metal to an H on metal", "neighbours": "O at 1.83, 1.84, 1.99 and 2.26 Å; H at 1.57 Å; nearest metal In at 3.05 Å", "from_the_defect_Å": 1.57, "in_the_perfect_film": "O at 1.82, 1.85, 1.85 and 1.88 Å; nearest metal Ga at 2.88 Å", "moved_from_there_Å": 0.42, "initial-state_shift_in_r²SCAN_eV": -0.39, "of_which_the_change_from_the_perfect_film_eV": -0.43, "shift_with_the_hole_eV": {"r²SCAN": -0.53, "LAK": -0.54, "HSE06": -0.56}}], "other_atoms_within_4_Å": {"columns": "the atom (and its neighbours), its distance from the defect in Å, its initial-state shift in r²SCAN, and the change in that from the perfect film, in eV", "rows": ["In 10 (5 O and 1 H, was 6 O) 2.08 -0.11 -0.01", "O 97 (Ga3) 2.54 0.13 -0.09", "O 177 (InGa2) 2.55 -0.30 0.06", "O 147 (Ga3) 2.57 0.11 -0.49", "O 98 (InGa2) 2.61 -0.40 0.03", "O 72 (Ga3) 2.71 -0.53 0.01", "O 85 (Ga3) 2.94 -0.29 -0.27", "Ga 68 (5 O) 2.99 -0.12 -0.07", "O 127 (Ga3) 3.02 -0.34 -0.42", "Ga 36 (5 O) 3.05 0.06 -0.08", "Ga 62 (5 O) 3.26 -0.27 -0.18", "O 129 (InGa2) 3.29 -0.28 -0.02", "Ga 42 (5 O) 3.48 -0.22 0.05", "O 130 (Ga3) 3.66 -0.22 -0.08", "Ga 65 (4 O) 3.70 -0.28 -0.03", "Ga 48 (4 O) 3.86 -0.03 -0.05", "Ga 30 (5 O) 3.87 -0.58 -0.44", "Ga 18 (6 O, was 5 O) 3.88 -0.55 -0.51", "O 79 (In3Ga) 3.98 -0.29 -0.06"]}, "initial-state_shifts_in_r²SCAN_of_the_cell's_108_O": {"mean_change_from_the_perfect_film_of_the_11_within_4_Å_eV": -0.19, "greatest_eV": {"here": 0.72, "at_the_same_sites_in_the_perfect_film": 0.7}, "number_over_+0.8_eV": {"here": 0, "at_the_same_sites_in_the_perfect_film": 0}}, "rough_addition_to_the_shifts_beside_the_defect_if_it_were_alone,_with_no_background_or_free_carriers,_as_a_point_charge_in_the_film's_calculated_static_permittivity_eV": -0.22, "mean_seconds_for_one_hole_on_16_vCPUs,_with_the_last_two_starting_from_r²SCAN's_orbitals": {"the start in PBEsol": 248, "r²SCAN": 373, "LAK": 428, "HSE06": 2824}, "run_times": ["r²SCAN ground state, with core levels and field gradients, in VASP, 2 runs (180 to 181 atoms): 736 to 813 s each on 16 vCPUs (AMD EPYC, Intel Xeon).", "single points with a core hole in r²SCAN, then LAK, then HSE06, in VASP, 2 runs (181 atoms): 3,153 to 4,598 s each on 16 vCPUs (AMD EPYC, Intel Xeon).", "LAK ground state, with core levels and field gradients, in VASP (181 atoms): 1,099 s on 16 vCPUs (AMD EPYC).", "HSE06 ground state, with core levels and field gradients, in VASP (181 atoms): 2,900 s on 16 vCPUs (Intel Xeon)."]}